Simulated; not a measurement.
{"formula": "ZnSnAsP", "space_group": "I2_12_12_1", "property": "point defect", "of": {"defect": "As vacancy"}, "method": {"name": "r²SCAN supercell at one k-point, searched from several starting structures in PBEsol, corrected for its size, and set against HSE06's band edges", "program": "VASP 6.6.1, with our DFT code for the band edges and the permittivity, and pydefect 0.10.1 for the correction", "known_error": "Seven anion vacancies' levels were 0.6 eV from measured ones on average; formation energies were 0.5 eV off for Schottky and Frenkel pairs, nearly all in halides, and a like calculation of neutral oxygen vacancies was 0.8 eV off."}, "notes": ["Charges from +3 to −1 were calculated, in a supercell of 48 atoms whose images lie 10.8 Å apart. There, at one mean-value k-point, away from Γ, VASP relaxed twelve defect structures with PBEsol, and then, with r²SCAN, the best at each charge that the defect held. A relaxation stops, often at its first step in the second functional, once it is predicted to gain under 4 meV more in the first or 8 meV in the second, and that gain is counted. One that runs out of steps may have up to 50 meV left. The size correction (after Kumagai and Oba) uses a static permittivity of 14.1 to 14.3 by axis."], "caution": "Some of these results are doubtful; see the notes after them.", "structure": {"cell": {"a": 5.737, "b": 5.766, "c": 11.557}, "sites": [["Zn", "4c", 0, 0.25, 0.1164], ["Sn", "4c", 0, 0.25, 0.6236], ["As", "4a", 0.779, 0, 0.25], ["P", "4b", 0.25, 0.0169, 0]], "relaxed_in": "r²SCAN", "starting_structure": "a calculated one, made by putting other elements into a structure from the Materials Project or the Crystallography Open Database and relaxing it with the learned potential PET-OMat"}, "values": {"host_band_gap_eV": 1.14, "stable_charges": [0, -1], "further_charges_may_be_stable": true, "transition_levels": [{"charges": "0/-1", "above_valence_band_eV": 0.69, "below_conduction_band_eV": 0.45}], "formation_energy_with_fermi_level_at_valence_band_top_eV": {"0": 1.23, "-1": 1.91}, "formation_energy_with_fermi_level_in_mid_gap_eV": 1.23, "growth_for_these_energies": {"favours_the_defect": "most", "chemical_potentials_from_elements_at_0_K_eV": {"As": -0.45}, "in_equilibrium_with": ["the phases into which the crystal would decompose, in its place", "elemental Sn", "solid ZnSnAs₂ from the Materials Project", "solid ZnSnP₂ from the Materials Project", "solid Zn₃P₂ from the Materials Project"]}, "opposite_growth": {"chemical_potentials_from_elements_at_0_K_eV": {"As": -0.05}, "in_equilibrium_with": ["the phases into which the crystal would decompose, in its place", "solid ZnSnP₂ from the Materials Project", "solid SnAs (structure by analogy)", "solid ZnP₂ from the Materials Project"], "adds_to_formation_energy_eV": 0.4}, "unpaired_electrons": {"0": 1, "-1": 0}, "capture_of_a_carrier": {"charge_before": -1, "captures": "hole", "zero_phonon_line_eV": 0.69, "relaxation_energy_eV": 0.16, "mean_phonon_energy_meV": 18, "huang_rhys_factor": 9.1, "classical_barrier_to_nonradiative_capture_eV": 0.42, "emission_peak_if_radiative_eV": 0.52, "emission_width_at_300_K_eV": 0.22}}, "ground_state": {"method": "r²SCAN", "program": "our DFT code", "energy_above_hull_meV_per_atom": 5, "magnetic_order": "none"}, "notes_on_the_results": {"notes": ["Aligned by the mean electrostatic potential, HSE06's valence-band top lies 0.22 eV below r²SCAN's, and its conduction-band bottom 0.17 eV above r²SCAN's, whose gap is 0.75 eV with the supercell's settings. These values leave out spin–orbit coupling, which narrows the ground state's gap by 0.06 eV. Unless it is said below, a deep level stays put while those edges move, so its depth changes by that edge's shift.", "It isn't clear whether one of its orbitals shifts with a band edge from r²SCAN to HSE06, which leaves its donor level (between 0.75 and 1.14 eV below the conduction-band bottom) unsettled.", "At a charge of 0, with one unpaired electron and 59% of the atoms' spin on two Sn and two P, its 2 nearest Zn (at first 2.46 Å away) move about 0.3 Å outwards, and its 2 nearest Sn (at first 2.60 Å away) move about 0.4 Å inwards. At a charge of −1, its 2 nearest Zn (at first 2.46 Å away) move about 0.2 Å outwards, and its 2 nearest Sn (at first 2.60 Å away) move about 0.45 Å inwards.", "These energies put the crystal 5 meV per atom above its competing phases of other formulas, which is within the functional's error, so it is taken as level with them, which narrows the chemical potentials' range or fixes them.", "At a charge of −1 the defect can capture a hole from the valence-band top, which frees 0.69 eV. The atoms then move, by 4.2 amu^½ Å in mass-weighted distance, and give 0.16 eV to phonons, so the emission peaks at 0.52 eV. By the forces that set off that motion, the phonons' mean energy is 18 meV, and so the Huang–Rhys factor is 9.1. That makes the band 0.13 eV wide at half its height in the cold, and 0.22 eV at 300 K. The two states' parabolas cross 0.42 eV up, which is the classical barrier to capture without light. Any error in HSE06's gap passes into these energies. Stiff modes rule the phonons' mean energy, so the Huang–Rhys factor is a lower bound. In our tests in GaN, this method's emission peaks were 0.15 to 0.9 eV too low.", "The charge +1 would be stable if its energy weren't taken to move with the valence-band top from r²SCAN to HSE06. In our runs HSE06 gave about two thirds of such defects a positive charge, so any level near that band may be wrong, and +1 may be stable.", "These numbers aren't settled, and are only for information. With the Fermi level at the valence-band top, the formation energy came out at 1.28 eV at a charge of +1.", "The remaining notes are on the crystal's structure and ground state.", "At its size, the gap in r²SCAN is typically 20 to 40% too narrow, by our tests, and can be under half the real one."]}, "run_times": {"this_property": ["Our DFT code, r²SCAN single point (8 atoms, 48 k-points): 7 s on 4 vCPUs (AMD EPYC).", "Our DFT code, HSE06 single point with band energies (8 atoms, 75 k-points, bands at 1 k-point): 56 s on 16 vCPUs (AMD EPYC).", "Our DFT code, r²SCAN single point with band energies (8 atoms, 5×5×5 k-mesh, bands at 4 k-points): 12 s on 4 vCPUs (AMD EPYC).", "Our DFT code, r²SCAN DFPT Γ-point phonons, permittivity and Born charges with their ground state (8 atoms, 200 k-points, further k-points of its own for the field's response): 6.9 min on 16 vCPUs (AMD EPYC).", "pydefect, finite-size charge corrections, 12 runs: 2 to 5 s each on 4 vCPUs, summing to 31 s.", "Its runs, timed or not, include those on the perfect crystal, and any on an element, but not those behind its hull of competing phases."]}}